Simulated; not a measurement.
{"formula": "Ag2Zn3Al", "space_group": "C2/m", "property": "optical response and colour of a metal", "method": {"name": "r²SCAN", "program": "dft", "known_error": "In our tests on 21 metals, its reflectance near 633 nm missed the measured one by 4 percentage points in the median, but by 19 to 28 in copper, TiN and AuAl₂, and in an earlier test by 38 in VN."}, "notes": ["The spectrum is that of independent particles, without local fields or spin–orbit coupling. The free electrons' damping isn't calculated, but taken as 0.1 eV. The transitions between bands are smeared by 0.1 eV, and their lifetimes, which would smooth peaks and dips, are left out.", "A reflectance is a flat surface's at normal incidence, and the colour is that of its mirror reflection in daylight. They and ε are means over polarisations. The film is free-standing and has that mean ε, and the sunlight is AM1.5G. The sphere is far smaller than the wavelength, and a value for a range is a mean over photon energy.", "r²SCAN puts the filled d bands of Ag too high, so any transitions from them begin too low, in a true metal by some tenths of an eV.", "The lowest plasmon is taken as the first energy at which ε₁ rises through zero with an ε₂ under 2, or under 5 if that zero is sharp. The strongest peak of energy loss can lie far higher. Over 8 eV ε₁ often grazes zero, so the plasmon can be many eV wide, and another zero could have counted. Its energy hasn't been tested against measurement."], "values": {"unscreened_plasma_energy_of_free_electrons_eV": 6.78, "least_unscreened_plasma_energy_over_polarisations_eV": 6.17, "polarisation_of_plasmon_and_onset": "in the direction in which the crystal conducts best", "lowest_plasmon_eV": 10.31, "interband_onset_eV": null, "reflectance_percent": {"450 nm": 80, "550 nm": 78, "633 nm": 79, "650 nm": 79}, "permittivity_at_633_nm": {"ε1": -25, "ε2": 22}, "interband_ε2": {"0.5 eV": 134, "0.75 eV": 98, "1 eV": 58, "1.25 eV": 40, "1.5 eV": 31, "2 eV": 21, "3 eV": 9.1, "5 eV": 2.3}, "plasmonic_quality_−ε1/ε2_at_633_nm": 1.1, "colour_CIELAB": {"L*": 91, "a*": 1, "b*": -1, "C*": 1}, "sunlight_absorbed_by_an_opaque_piece_percent": 18, "daylight_through_a_10_nm_film_percent": 16, "width_of_hyperbolic_range_eV": 0.0, "absorption_of_a_small_sphere_in_water_um2_per_um3": {"400 to 700 nm": 7.4, "700 to 1350 nm": 2.1}, "mean_interband_ε2_from_800_to_2500_nm": 67}, "structure": {"cell": {"a": 17.703, "b": 2.899, "c": 7.842, "beta": 106.34}, "sites": [["Ag", "4i", 0.0705, 0, 0.1317], ["Ag", "4i", 0.3054, 0, 0.6291], ["Zn", "4i", 0.0691, 0, 0.7694], ["Zn", "4i", 0.3127, 0, 0.2943], ["Zn", "4i", 0.4449, 0, 0.572], ["Al", "4i", 0.3135, 0, 0.9672]], "relaxed_in": "r²SCAN", "starting_structure": "a calculated one from the Alexandria database"}, "ground_state": {"method": "r²SCAN", "program": "dft", "energy_above_hull_meV_per_atom": 89, "magnetic_order": "none"}, "notes_on_the_results": {"notes": ["The free electrons' plasma energy is 6.78 eV (7.3 along b, 6.9 at 44° from c and 6.2 at 28° from a). The plasmon is given for light polarised in the direction in which the crystal conducts best. With the transitions between bands, the lowest plasmon lies at 10.31 eV, where that polarisation's ε₁ rises through zero and ε₂, with the free electrons' part, is 1.2.", "For light polarised in the direction in which the crystal conducts best, the ε₂ of the transitions between bands is already over 1 at 0.3 eV, the lowest energy that is looked at, so no onset is given. A clear window, in which it stays under 1 just above the plasmon, is looked for only where the plasmon lies under 5 eV.", "At 633 nm, by axis, ε is −36 + 15i along b, −27 + 22i at 52° from c and −12 + 30i at 36° from a. Depending on the polarisation, the reflectance runs from 68 to 88%, a contrast of 21 points by the unrounded values.", "The absorption of a small sphere of it in water has no strong, clear peak between 0.5 and 5 eV, but rises to 205 μm² per μm³ by 5 eV. The sphere's plasmon needs ε₁ near −3.5 and a small ε₂."]}, "run_times": {"this_property": ["r²SCAN single point with independent-particle optics (12 atoms, 320 k-points, 160-point k-mesh for the optics, 138 bands, k·p interpolation between the k-points): 74 s on 16 vCPUs (Intel Xeon)."]}}